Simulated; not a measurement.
{"formula": "BPO4", "space_group": "I-4", "property": "the electronic and static permittivities, Born charges and optical vibrations at Γ", "method": {"name": "the dielectric response, starting from the crystal as relaxed in HSE06+D3", "program": "our DFT code", "run_in": "HSE06+D3", "as_run": ["Our DFT code calculated the response to a field and the vibrations at Γ by perturbation theory in HSE06+D3, for the relaxed crystal."], "by_quantity": ["birefringence: HSE06+D3, of the electrons alone, at long wavelengths; in size", "refractive index: HSE06+D3, of the electrons alone, at long wavelengths"], "in_general": "Perturbation theory gives the electronic permittivity and, except in most magnets, the Born charges. Where it can't take the ground state's functional, another stands in. Harmonic vibrations give the ions' part. Against measurements, r²SCAN's electronic permittivity was typically 5% off (HSE06's 2%), at worst 31% high or 66% low, and the top frequency 3%. Across 120 crystals, r²SCAN's static permittivity was typically 4% off below 20, and 21% above. Our DFT code gives the electrons' response and force constants. A repeat uses VASP. Our own scripts take slopes where runs give only forces or Berry phases, impose symmetry and sum rules, find the modes, and apply Gonze and Lee's formulas."}, "notes": ["Our DFT code calculated the response to a field and the vibrations at Γ by perturbation theory in HSE06+D3, for the relaxed crystal."], "structure": {"cell": {"a": 4.321, "c": 6.64}, "sites": [["B", "2a", 0, 0, 0], ["P", "2c", 0, 0.5, 0.25], ["O", "8g", 0.1403, 0.2411, 0.1231]], "relaxed_in": "HSE06+D3", "starting_structure": "a measured one from the Crystallography Open Database"}, "values": {"electronic_permittivity": 2.5, "static_permittivity": 4.6, "refractive_index": 1.58, "birefringence": 0.007, "lowest_optical_vibration_at_Γ_in_cm⁻¹": 241, "highest_vibration_at_Γ_without_the_longitudinal_shift_in_cm⁻¹": 1150, "highest_vibration_at_Γ_with_the_longitudinal_shift_in_cm⁻¹": 1303}, "notes_on_the_results": {"notes": ["Electronic permittivity ε∞, with the ions held: 2.49 in the plane of a and b and 2.51 along c, with a mean of 2.50. Well below the gap and above the vibrations, the mean gives a refractive index of 1.580, and the birefringence is 0.007, with the higher index for a field along c.", "Born charges in e, as means over directions: B +2.75, P +3.78, O −1.63 (principal values −2.83, −1.09 and −0.98).", "Static permittivity, with the ions free and the cell held: 4.46 in the plane of a and b and 4.92 along c, with a mean of 4.61. Of the 2.12 that the ions add to the mean, 0.42 comes from the vibration at 1101 cm⁻¹ (kinetic energy 69% O and 31% P), 0.41 from that at 957 cm⁻¹ (76% B and 16% O) and 0.39 from that at 625 cm⁻¹ (56% O, 30% P and 14% B). The lowest vibration that adds 0.1 or more is at 547 cm⁻¹ (69% O and 29% P), and adds 0.34. The polar vibrations' mean frequency, weighted by what each adds and taken over inverse squares, is 765 cm⁻¹. That leaves out those under 547 cm⁻¹, which together add only 0.08.", "Optical vibrations at Γ, without the longitudinal shift, in cm⁻¹: 241* (×2), 464, 496, 547*, 610*, 625* (×2), 944*, 957* (×2), 1078*, 1101* (×2), 1150. Those marked * are infrared-active. The lowest one's kinetic energy is 98% O, and the highest one's 100% O. With the field that a long polar wave brings, the highest frequency in any direction is 1303 cm⁻¹, and that vibration's kinetic energy is 56% O, 24% P and 20% B."]}, "run_times": {"this_calculation": ["Our DFT code, HSE06+D3 DFPT Γ-point phonons with their ground state (6 atoms, 6×6×6 k-mesh): 12 min on 16 vCPUs (AMD EPYC).", "Our DFT code, HSE06 single point (6 atoms, 4×4×4 k-mesh): 5 s on 16 vCPUs (AMD EPYC).", "Our DFT code, HSE06 DFPT permittivity and Born charges with their ground state (6 atoms, 4×4×4 k-mesh, 4×4×4 k-mesh for the field's response in a reduced basis, 8×8×8 k-mesh for the sum of the electric susceptibility, 3×3×3 k-mesh for the exact exchange in that response): 87 s on 16 vCPUs (AMD EPYC).", "Together these used 3.5 vCPU-hours."]}}